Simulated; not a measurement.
{"formula": "CoAs3", "space_group": "Im-3", "property": "the elastic constants, and the bulk, shear and Young's moduli", "method": {"name": "small strains, starting from the crystal as relaxed in PBE", "program": "our DFT code", "run_in": "PBE", "as_run": ["Our DFT code strained the relaxed crystal, in PBE."], "in_general": "The cell is strained slightly along each independent direction, its atoms are relaxed, and the elastic constants are read from the stresses, in the ground state's own method and magnetic order. The moduli are Hill's means for a dense polycrystal at 0 K. They say how a perfect crystal gives at first, and nothing of when it yields or breaks. Our DFT code, VASP or ABINIT gives the forces and stresses, and our own scripts fit the constants to them. Outside our DFT code they also relax the atoms, and they correct VASP's stress for its cutoff."}, "notes": ["Our DFT code strained the relaxed crystal, in PBE."], "structure": {"cell": {"a": 8.264}, "sites": [["Co", "8c", 0.25, 0.25, 0.25], ["As", "24g", 0, 0.1518, 0.3413]], "relaxed_in": "PBE", "starting_structure": "a measured one from the Crystallography Open Database"}, "values": {"bulk_modulus_in_GPa": 114, "shear_modulus_in_GPa": 84, "Young's_modulus_in_GPa": 203}, "notes_on_the_results": {"notes": ["Elastic constants in GPa (atoms relaxed under strains of about 2%): C₁₁ = 243, C₁₂ = 50.0, C₄₄ = 77.1.", "A polycrystal, by Hill's mean: bulk modulus 114 GPa, shear modulus 84.4 GPa, Young's modulus 203 GPa, Poisson's ratio 0.20."]}, "run_times": {"this_calculation": ["Our DFT code, PBE relaxation in a fixed cell for the elastic constants, 2 runs (16 atoms, 10×10×10 k-mesh, 5 steps): 2.7 to 2.8 min each on 16 vCPUs (AMD EPYC)."]}}